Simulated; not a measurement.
{"formula": "KClO4", "space_group": "Pnma", "property": "the electronic and static permittivities, Born charges and optical vibrations at Γ", "method": {"name": "the dielectric response, starting from the crystal as relaxed in r²SCAN0", "program": "our DFT code", "run_in": "r²SCAN0", "as_run": ["Our DFT code calculated the response to a field and the vibrations at Γ by perturbation theory in r²SCAN0, for the relaxed crystal. The force constants come from a coarser k-mesh than usual, and are corrected by the change that r²SCAN shows between the two."], "by_quantity": ["birefringence: r²SCAN0, of the electrons alone, at long wavelengths; in size", "refractive index: r²SCAN0, of the electrons alone, at long wavelengths"], "in_general": "Perturbation theory gives the electronic permittivity and, except in most magnets, the Born charges. Where it can't take the ground state's functional, another stands in. Harmonic vibrations give the ions' part. Against measurements, r²SCAN's electronic permittivity was typically 5% off (HSE06's 2%), at worst 31% high or 66% low, and the top frequency 3%. Across 120 crystals, r²SCAN's static permittivity was typically 4% off below 20, and 21% above. Our DFT code gives the electrons' response and force constants. A repeat uses VASP. Our own scripts take slopes where runs give only forces or Berry phases, impose symmetry and sum rules, find the modes, and apply Gonze and Lee's formulas."}, "notes": ["Our DFT code calculated the response to a field and the vibrations at Γ by perturbation theory in r²SCAN0, for the relaxed crystal. The force constants come from a coarser k-mesh than usual, and are corrected by the change that r²SCAN shows between the two."], "structure": {"cell": {"a": 8.732, "b": 5.641, "c": 7.218}, "sites": [["K", "4c", 0.1813, 0.25, 0.1586], ["Cl", "4c", 0.0691, 0.25, 0.6867], ["O", "4c", 0.1926, 0.25, 0.5571], ["O", "4c", 0.426, 0.25, 0.9075], ["O", "8d", 0.0801, 0.0435, 0.802]], "relaxed_in": "r²SCAN0", "starting_structure": "a measured one from the Crystallography Open Database"}, "values": {"electronic_permittivity": 2.11, "static_permittivity": 5.7, "refractive_index": 1.452, "birefringence": 0.003, "lowest_optical_vibration_at_Γ_in_cm⁻¹": 51, "highest_vibration_at_Γ_without_the_longitudinal_shift_in_cm⁻¹": 1261, "highest_vibration_at_Γ_with_the_longitudinal_shift_in_cm⁻¹": 1272}, "notes_on_the_results": {"notes": ["Electronic permittivity ε∞, with the ions held: 2.11 along a, 2.11 along b and 2.10 along c, with a mean of 2.11. Well below the gap and above the vibrations, the mean gives a refractive index of 1.452, and the birefringence is 0.003.", "Born charges in e, as means over directions: K +1.24, Cl +3.36, O1 −1.13 (principal values −1.81, −0.80 and −0.78), O2 −1.12 (principal values −1.90, −0.75 and −0.71), O3 −1.17 (principal values −1.91, −0.82 and −0.79).", "Static permittivity, with the ions free and the cell held: 4.94 along a, 6.96 along b and 5.15 along c, with a mean of 5.69. Of the 3.58 that the ions add to the mean, 1.08 comes from the vibration at 63 cm⁻¹ (kinetic energy 68% O and 28% K), 0.42 from that at 147 cm⁻¹ (59% K and 33% O) and 0.35 from that at 63 cm⁻¹ (83% O and 12% K). The polar vibrations' mean frequency, weighted by what each adds and taken over inverse squares, is 84 cm⁻¹.", "Optical vibrations at Γ, without the longitudinal shift, run from 51 to 1261 cm⁻¹, and number 69. The lowest one's kinetic energy is 57% O and 40% K, and the highest one's 56% O and 44% Cl. With the field that a long polar wave brings, the highest frequency in any direction is 1272 cm⁻¹."]}, "run_times": {"this_calculation": ["Our DFT code, r²SCAN0 DFPT Γ-point phonons with their ground state (24 atoms, 12 k-points): 20 min on 16 vCPUs (AMD EPYC).", "Our DFT code, r²SCAN DFPT Γ-point phonons with their ground state, 2 runs (24 atoms): 32 s (12 k-points) and 59 s (24 k-points) on 16 vCPUs.", "Our DFT code, r²SCAN0 single point (24 atoms, 8 k-points): 31 s on 16 vCPUs (AMD EPYC).", "Our DFT code, r²SCAN0 DFPT permittivity and Born charges with their ground state (24 atoms, 8 k-points): 8.5 min on 16 vCPUs (Intel Xeon).", "Together these used 8.0 vCPU-hours."]}}